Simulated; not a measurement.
{"formula": "Ni2TiIn", "space_group": "Fm-3m", "property": "relaxed structure and ground state", "method": {"name": "PBEsol", "program": "VASP 6.6.1", "in_general": "The crystal is relaxed with density functional theory in VASP, a plane-wave PAW code, using PBEsol, a GGA functional, with spin. DFT starts from a learned potential's guess (PET-MAD or PET-OMat) where that lies near the starting structure, and from the starting structure too where the guess goes far. A few collinear magnetic orders are tried wherever a moment survives, and the relaxation keeps the starting symmetry unless such an order lowers it. All this is at 0 K, for perfectly ordered crystals, without zero-point energy, spin–orbit coupling, a Hubbard U or long-range dispersion forces. VASP gives the energies, forces and stresses, and our own optimiser moves the atoms and the cell, with the stress corrected for the finite cutoff."}, "values": {"volume_Å3_per_atom": 13.75, "density_g_per_cm3": 8.45, "formation_energy_eV_per_atom": -0.384, "band_gap_eV": 0.0, "magnetic_order": "none"}, "structure": {"cell": {"a": 6.037}, "sites": [["Ni", "8c", 0.25, 0.25, 0.25], ["Ti", "4a", 0, 0, 0], ["In", "4b", 0.5, 0.5, 0.5]], "relaxed_in": "PBEsol", "starting_structure": "a calculated one from the Materials Project", "before_relaxation": {"space_group": "Fm-3m", "cell": {"a": 6.126}, "sites": [["Ni", "8c", 0.25, 0.25, 0.25], ["Ti", "4a", 0, 0, 0], ["In", "4b", 0.5, 0.5, 0.5]]}}, "notes_on_the_results": {"notes": ["Relaxed Ni₂TiIn: space group Fm-3m, 4 atoms in the primitive cell, 13.75 Å³ per atom, 8.45 g/cm³", "Neighbours: Ni has 4 In at 2.61 Å, 4 Ti at 2.61 Å and 6 Ni at 3.02 Å. Ti has 8 Ni at 2.61 Å and 6 In at 3.02 Å. In has 8 Ni at 2.61 Å and 6 Ti at 3.02 Å.", "Formation energy: −0.384 eV per atom, from ferromagnetic fcc Ni (space group Fm-3m), ω-Ti (space group P6/mmm; PBEsol puts this form 14 meV per atom lower than hcp Ti) and tetragonal In (space group I4/mmm).", "Magnetism: no moments. No lower state came from starting with parallel spins.", "Band gap (PBEsol): none, so it is a metal. The density of states at the Fermi level, averaged over about 0.1 eV, is 0.92 per eV per atom."]}, "run_times": {"this_calculation": ["VASP, PBEsol single point, 3 runs (4 atoms, light settings): from 17 s (432 k-points) to 31 s (432 k-points, spin-polarised) on 16 vCPUs (Intel Xeon), summing to 75 s.", "The learned potential PET-OMat, finite-difference Hessian to precondition DFT's relaxation, 2 runs (4 atoms): 10 to 12 s each on 4 vCPUs.", "VASP, PBEsol relaxation, 2 runs (4 atoms): 40 s (7×7×7 k-mesh, 3 steps) and 1.7 min (2,000 k-points, 4 steps) on 16 vCPUs (Intel Xeon).", "VASP, PBEsol single point with band energies (4 atoms, 9×9×9 k-mesh, bands at 72 k-points): 57 s on 16 vCPUs (AMD EPYC).", "Together these used 75 vCPU-minutes."]}}